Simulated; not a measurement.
{"formula": "C7H6INO4S", "space_group": "P2_1/c", "property": "Bader charges", "method": {"name": "r²SCAN+rVV10, with Bader's analysis of the density", "program": "our DFT code", "known_error": "In our tests on over 100 crystals, our DFT code's and VASP's mean charges of an element differed by 0.01 e in the median, and by about 0.3 e at most, in perchlorates, where our DFT code's match a calculation with all the electrons."}, "notes": ["Sites are numbered by element in the order of the structure's list, and are given only where an element's atoms differ by 0.05 e or more.", "A Bader charge is not an oxidation state: in a salt it's usually smaller, and in an alloy it also counts how the atoms share the space.", "Our own script averages the atoms' charges, and gives any maximum of the density on a bond between two like atoms of a non-metal or metalloid to those atoms.", "The values leave out spin–orbit coupling.", "The remaining notes are on the crystal's structure and ground state.", "In a crystal of molecules, the gap in r²SCAN+rVV10 was typically 35 to 45% narrower than by G₀W₀ in our tests."], "values": {"mean_charges_e": {"C": 0.18, "H": 0.29, "O": -1.29, "N": -1.4, "S": 3.09, "I": 0.52}, "charges_of_unlike_sites_e": {"C1": 0.0, "C2": -0.01, "C3": 1.5, "C4": -0.02, "C5": -0.24, "C6": -0.01, "C7": 0.02, "H1": 0.13, "H2": 0.08, "H3": 0.64, "H4": 0.08, "H5": 0.66, "H6": 0.14, "O1": -1.36, "O2": -1.23, "O3": -1.37, "O4": -1.21}, "mean_basin_volumes_Å3": {"C": 10.2, "H": 4.7, "O": 18.1, "N": 13.2, "S": 5.9, "I": 40.5}}, "structure": {"cell": {"a": 8.281, "b": 8.939, "c": 15.197, "beta": 122.74}, "sites": [["C", "4e", 0.0232, 0.0702, 0.3991], ["C", "4e", 0.0447, 0.2234, 0.3961], ["C", "4e", 0.1086, 0.6674, 0.6685], ["C", "4e", 0.1845, 0.5134, 0.9695], ["C", "4e", 0.2236, 0.2105, 0.9605], ["C", "4e", 0.3614, 0.0555, 0.5352], ["C", "4e", 0.3852, 0.2092, 0.5311], ["H", "4e", 0.1167, 0.5195, 0.1509], ["H", "4e", 0.1719, 0.6334, 0.9747], ["H", "4e", 0.4125, 0.0661, 0.8184], ["H", "4e", 0.4835, -0.0109, 0.5916], ["H", "4e", 0.5252, 0.1309, 0.7691], ["H", "4e", 0.5227, 0.2376, 0.0824], ["O", "4e", 0.2405, 0.5727, 0.5232], ["O", "4e", 0.2792, 0.6971, 0.7269], ["O", "4e", 0.302, 0.526, 0.3852], ["O", "4e", 0.3969, 0.1079, 0.7552], ["N", "4e", 0.0328, 0.5259, 0.6532], ["S", "4e", 0.2032, 0.0174, 0.9357], ["I", "4e", 0.2053, 0.1704, 0.2049]], "relaxed_in": "r²SCAN+rVV10", "starting_structure": "a measured one from the Crystallography Open Database"}, "ground_state": {"method": "r²SCAN+rVV10", "program": "our DFT code", "energy_above_hull_meV_per_atom": 281, "magnetic_order": "none"}, "run_times": {"this_property": ["Our DFT code, r²SCAN+rVV10 single point with Bader charges (80 atoms, 54 k-points): 89 s on 16 vCPUs (Intel Xeon)."]}}